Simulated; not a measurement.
{"property": "binding energies and charge levels of a defect pair", "host": "monoclinic HfO₂", "formula": "HfO2", "space_group": "P2_1/c", "defect": "Ba on a site of Hf next to Ba on a site of Hf", "symbol": "Ba_Hf–Ba_Hf", "method": "The defects' values and the gaps are calculated by DFT, and not measured. The main ones are the hybrid HSE06's, with PBE0's and r²SCAN's beside them where those were obtained. The program is the DFT code, a plane-wave PAW code, at 420 eV, with one mean-value k-point in each supercell. In every functional the cell is held at r²SCAN's lattice, and the host's sites and the distances between them are r²SCAN's. At each charge r²SCAN relaxed many starts in the small cell (sites, bonds made or broken, spins and random moves), and the best of those in the main cell. HSE06 then relaxed the best few at the charges that might be stable, with further starts where a carrier might settle on one atom. PBE0, whose gap is wider, relaxed HSE06's lowest states again. Charged cells have Kumagai and Oba's correction (Phys. Rev. B 89, 195205), by our own code, with the static permittivity. Band edges are the perfect crystal's in the same functional, a hybrid's from a coarse mesh plus r²SCAN's change to a fine one, and they aren't shifted to the measured gap. As a check of the size, r²SCAN's lowest structures were relaxed again in the large cell. There is no spin–orbit coupling, dispersion term or vibrational energy. Each run's spin is collinear and fixed. Open shells with no net spin were tried only on dangling bonds in a covalent crystal, or where some moments had turned over by themselves. Holes on separate anions were mostly tried only with parallel spins, so their net spin is undecided.", "known_error": "Against 60 measured levels of pairs, most of them in Si and none a deep one in an oxide, this method's HSE06 missed by 0.09 eV on average and by at most 0.42, so close levels or spins may be in the wrong order, and 14 of the 60 came out metastable or at or beyond a band's edge. Against 18 measured binding energies HSE06 missed by 0.21 eV on average and by at most 0.74, nearly always binding too strongly. Other functionals' values weren't checked against measurements. Levels in wide-gap oxides and nitrides are probably less sure, since they move with the share of exact exchange. The large cell moved about 95% of r²SCAN's levels and bindings by 0.09 eV or less, though it tends to move a layered host's further. Searching 61 defects again, with three times the random moves, found a lower state in HSE06 for 5 of them, by 0.2 to 0.5 eV, and at 7 of 183 stable charges.", "definitions": "The two parts are nearest neighbours of their kinds of site, except where an atom has left its site and joins them, and an interstitial lies beside its partner or on an atom beside it. A binding energy is the separate parts' energy less the pair's, so it's positive where they attract. At a fixed charge the parts share it in the cheapest way that their counted states allow, which may leave a hole (h⁺) or an electron (e⁻) to the crystal. At a given Fermi level each has its own stable charge, and electrons come and go at that level. A neutral defect is the lowest of its neutral state and its charged ones with their carriers given to the crystal, at the band's edge or self-trapped. Each charge has the lowest sites, shape and spin that were found for it, so a level may join states on unlike sites. Levels are thermodynamic. Stable charges, structures and unlabelled values are HSE06's. A level at or just beyond an edge is of a localised state, and may lie inside the real gap, above all where HSE06's is too narrow. Another functional's values are for the same charges, from its own valence band, and may lie outside its own gap. They're left out where no such state was obtained in it, or its lowest isn't counted. A state isn't counted if a carrier has over 30% of its weight spread on the far half of the atoms, so shallow, hydrogen-like levels are missing, and such a donor or acceptor shows as charged across the gap. Nor is one in which the host breaks down at an extreme charge, by joining its anions with more holes than the parts bring or by further atoms leaving their sites, though most that have a milder charge's shape do count, as do most pairs with v_O at +2. Such states weren't searched in full. A state's energy is its cell's less the perfect cell's, with its electrons exchanged at the valence band's top and no reservoir for its atoms. Its nearest atoms are in Å from its middle. An atom's moment is the spin in its share of the cell, which can be a neighbour's dangling bond's. A small v is a vacancy.", "notes_with_values_in_HSE06_unless_they_name_another_method": ["Some of these results are doubtful; see the notes after them."], "band_gap_eV": {"HSE06": 5.69, "PBE0": 6.45, "r2SCAN": 4.59}, "binding_energies": {"at_fixed_charge": [{"reaction": "Ba_Hf(0) + Ba_Hf(+1) → Ba_Hf–Ba_Hf(+1)", "binding_eV": {"HSE06": 1.94, "r2SCAN": 1.85}}, {"reaction": "Ba_Hf(0) + Ba_Hf(0) → Ba_Hf–Ba_Hf(0)", "binding_eV": {"HSE06": 1.97, "PBE0": 1.98, "r2SCAN": 1.88, "r2SCAN_in_the_large_cell": 1.92}}, {"reaction": "Ba_Hf(-2) + Ba_Hf(0) → Ba_Hf–Ba_Hf(-2)", "binding_eV": {"HSE06": 1.34, "PBE0": 1.36, "r2SCAN": 1.44, "r2SCAN_in_the_large_cell": 1.51}}, {"reaction": "Ba_Hf(-2) + Ba_Hf(-2) → Ba_Hf–Ba_Hf(-4)", "binding_eV": {"HSE06": 0.31, "PBE0": 0.33, "r2SCAN": 0.47, "r2SCAN_in_the_large_cell": 0.39}}], "by_fermi_level_in_HSE06": [{"fermi_level": "the host's own trapped hole's", "reaction": "Ba_Hf(+1) + Ba_Hf(+1) + e⁻ → Ba_Hf–Ba_Hf(+1)", "doubt": "Undecided, since in HSE06 it would move by -1.3 eV with the rearranged states that aren't counted.", "binding_eV": {"HSE06": 1.33}}, {"fermi_level": "mid-gap", "reaction": "Ba_Hf(-2) + Ba_Hf(-2) → Ba_Hf–Ba_Hf(-4)", "binding_eV": {"HSE06": 0.31}}, {"fermi_level": "the conduction band's bottom", "reaction": "Ba_Hf(-2) + Ba_Hf(-2) → Ba_Hf–Ba_Hf(-4)", "binding_eV": {"HSE06": 0.31}}], "between_neutral_defects_in_HSE06": {"binding_eV": {"HSE06": 1.97}, "with_their_carriers_in_the_crystal": []}}, "stable_charges_in_HSE06": [1, 0, -2, -4], "charge_transition_levels": [{"transition": "(+1/0)", "above_valence_band_eV": {"HSE06": 0.68, "r2SCAN": 0.1}, "below_conduction_band_in_HSE06_eV": 5.0}, {"transition": "(0/-2)", "above_valence_band_eV": {"HSE06": 1.88, "PBE0": 2.26, "r2SCAN": 1.01, "r2SCAN_in_the_large_cell": 1.01}, "below_conduction_band_in_HSE06_eV": 3.8}, {"transition": "(-2/-4)", "above_valence_band_eV": {"HSE06": 2.09, "PBE0": 2.46, "r2SCAN": 1.28, "r2SCAN_in_the_large_cell": 1.37}, "below_conduction_band_in_HSE06_eV": 3.6}], "levels_of_metastable_charges_between": [{"transition": "(0/-1)", "above_valence_band_eV": {"HSE06": 2.29, "r2SCAN": 1.35}, "below_conduction_band_in_HSE06_eV": 3.39}, {"transition": "(-1/-2)", "above_valence_band_eV": {"HSE06": 1.47, "r2SCAN": 0.67}, "below_conduction_band_in_HSE06_eV": 4.22}, {"transition": "(-2/-3)", "above_valence_band_eV": {"HSE06": 2.36, "r2SCAN": 1.46}, "below_conduction_band_in_HSE06_eV": 3.33}, {"transition": "(-3/-4)", "above_valence_band_eV": {"HSE06": 1.81, "r2SCAN": 1.1}, "below_conduction_band_in_HSE06_eV": 3.88}], "parts_alone": {"Ba_Hf": {"stable_charges_in_HSE06": [1, 0, -2], "charge_transition_levels": [{"transition": "(+1/0)", "above_valence_band_eV": {"HSE06": 0.71, "r2SCAN": 0.14}, "below_conduction_band_in_HSE06_eV": 4.97}, {"transition": "(0/-2)", "above_valence_band_eV": {"HSE06": 1.57, "PBE0": 1.95, "r2SCAN": 0.79, "r2SCAN_in_the_large_cell": 0.81}, "below_conduction_band_in_HSE06_eV": 4.12}], "levels_of_metastable_charges_between": [{"transition": "(0/-1)", "above_valence_band_eV": {"HSE06": 1.62, "PBE0": 2.01, "r2SCAN": 0.71, "r2SCAN_in_the_large_cell": 0.7}, "below_conduction_band_in_HSE06_eV": 4.06}, {"transition": "(-1/-2)", "above_valence_band_eV": {"HSE06": 1.51, "PBE0": 1.89, "r2SCAN": 0.88, "r2SCAN_in_the_large_cell": 0.92}, "below_conduction_band_in_HSE06_eV": 4.18}]}}, "states": [{"method": "HSE06", "charge": 1, "stable_for_fermi_levels_eV": [0.0, 0.68], "net_spin_μB": 1, "structure": "One O lies between the sites, with 1 O at 1.43 Å, 2 Hf at 2.05 to 2.63 Å and 2 Ba at 2.55 to 2.65 Å. One O lies between the sites, with 1 O at 1.43 Å, 2 Hf at 2.04 to 2.66 Å and 2 Ba at 2.55 to 2.67 Å. One Ba lies 0.85 Å from a 7-fold site of Hf, with 10 O at 2.32 to 3.26 Å. One Ba lies 0.82 Å from a 7-fold site of Hf, with 10 O at 2.30 to 3.23 Å. A 3-fold site of O is empty, 3.23 Å from the O, 1.27 Å from the O and 2.48 Å from the Ba. A 3-fold site of O is empty, 1.30 Å from the O, 3.21 Å from the O and 1.39 Å from the Ba. The two empty sites are 2.57 Å apart. Its largest moments, in μB, are 0.71 on O.", "energy_eV": {"HSE06": 19550.645}, "of_which_Kumagai_Oba_correction_eV": 0.045, "nearest_atoms": ["O 1.71 -1.11 -0.46", "O -1.69 1.13 0.45", "Ba -0.60 -0.21 -1.42", "Ba 0.60 0.18 1.45", "O 2.99 -1.22 0.15", "O -2.99 1.25 -0.14", "Hf -1.75 2.69 1.77", "Hf 1.74 -2.67 -1.79", "O 2.05 1.45 2.70", "O -2.08 -1.43 -2.73", "O -0.04 2.03 -1.81", "O 0.08 -2.16 1.59", "Hf 3.83 0.30 -1.12", "O 3.24 -1.31 -2.59", "O -0.82 1.65 3.31", "O -3.26 1.32 2.58", "O 0.81 -1.63 -3.34", "Hf -3.87 -0.26 1.11", "O 2.32 -1.32 2.83", "O -2.41 -1.48 0.13", "O 2.36 1.50 -0.14", "O 0.13 3.35 1.75", "O -0.14 -3.34 -1.77", "O -2.40 1.34 -2.85", "O 2.33 -3.81 -0.12", "O -2.34 3.84 0.11"]}, {"method": "HSE06", "charge": 0, "stable_for_fermi_levels_eV": [0.68, 1.88], "net_spin_μB": 0, "structure": "One O lies between the sites, with 1 O at 1.43 Å, 2 Hf at 2.04 to 2.66 Å and 2 Ba at 2.56 to 2.66 Å. One O lies between the sites, with 1 O at 1.43 Å, 2 Hf at 2.04 to 2.66 Å and 2 Ba at 2.56 to 2.66 Å. One Ba lies 0.85 Å from a 7-fold site of Hf, with 10 O at 2.31 to 3.27 Å. One Ba lies 0.85 Å from a 7-fold site of Hf, with 10 O at 2.31 to 3.27 Å. A 3-fold site of O is empty, 3.23 Å from the O, 1.30 Å from the O and 2.49 Å from the Ba. A 3-fold site of O is empty, 1.30 Å from the O, 3.23 Å from the O and 1.39 Å from the Ba. The two empty sites are 2.57 Å apart.", "energy_eV": {"HSE06": 19551.327}, "of_which_Kumagai_Oba_correction_eV": 0, "nearest_atoms": ["O 1.71 -1.14 -0.44", "O -1.71 1.14 0.44", "Ba -0.60 -0.24 -1.41", "Ba 0.60 0.24 1.41", "O -3.01 1.25 -0.13", "O 3.01 -1.25 0.13", "Hf -1.75 2.68 1.77", "Hf 1.75 -2.68 -1.77", "O 2.08 1.45 2.72", "O -2.08 -1.45 -2.72", "O -0.02 2.00 -1.79", "O 0.02 -2.00 1.79", "O 3.25 -1.32 -2.59", "O -3.25 1.32 2.59", "O 0.82 -1.65 -3.33", "O -0.82 1.65 3.33", "Hf 3.85 0.29 -1.12", "Hf -3.85 -0.29 1.12", "O -2.40 -1.50 0.14", "O 2.40 1.50 -0.14", "O 0.14 3.34 1.75", "O -0.14 -3.34 -1.76", "O 2.38 -1.31 2.83", "O -2.38 1.31 -2.83", "O -2.33 3.83 0.12", "O 2.33 -3.83 -0.12"], "next_state_found": {"method": "HSE06", "higher_by_eV": {"HSE06": 0.35}, "net_spin_μB": 0, "structure": "One O lies between the sites, with 1 O at 1.44 Å, 2 Hf at 2.33 to 2.46 Å and 2 Ba at 2.61 to 2.69 Å. One O lies between the sites, with 1 O at 1.45 Å, 2 Hf at 2.09 to 2.88 Å and 1 Ba at 2.59 Å. One Ba lies 0.49 Å from a 7-fold site of Hf, with 8 O at 2.31 to 2.92 Å. One Ba lies 0.41 Å from a 7-fold site of Hf, with 8 O at 2.32 to 3.31 Å. A 3-fold site of O is empty, 1.62 Å from the O, 3.71 Å from the O and 2.34 Å from the Ba. A 3-fold site of O is empty, 3.11 Å from the O, 1.67 Å from the O and 1.66 Å from the Ba. The two empty sites are 2.57 Å apart."}}, {"method": "HSE06", "charge": -1, "stable_for_fermi_levels_eV": null, "net_spin_μB": 1, "structure": "One O lies between the sites, with 2 Hf at 2.02 to 2.34 Å, 3 O at 2.02 to 2.56 Å and 2 Ba at 2.43 to 2.55 Å. One O lies between the sites, with 1 O at 1.43 Å, 2 Hf at 2.03 to 2.62 Å and 2 Ba at 2.52 to 2.70 Å. One Ba lies 0.70 Å from a 7-fold site of Hf, with 10 O at 2.30 to 3.30 Å. One Ba lies 0.74 Å from a 7-fold site of Hf, with 9 O at 2.33 to 3.30 Å. A 3-fold site of O is empty, 3.09 Å from the O, 1.31 Å from the O and 2.48 Å from the Ba. A 3-fold site of O is empty, 1.10 Å from the O, 3.26 Å from the O and 1.55 Å from the Ba. The two empty sites are 2.57 Å apart. Its largest moments, in μB, are 0.54 on O and 0.42 on O.", "energy_eV": {"HSE06": 19553.622}, "of_which_Kumagai_Oba_correction_eV": 0.123}, {"method": "HSE06", "charge": -2, "stable_for_fermi_levels_eV": [1.88, 2.09], "net_spin_μB": 0, "structure": "One Ba lies 0.36 Å from a 7-fold site of Hf, with 8 O at 2.33 to 3.32 Å. One Ba lies 0.60 Å from a 7-fold site of Hf, with 9 O at 2.34 to 3.04 Å. One O lies 0.96 Å from a 3-fold site of O, with 1 O at 1.46 Å, 3 Hf at 2.16 to 2.76 Å and 1 Ba at 2.75 Å. A 3-fold site of O is empty, 4.01 Å from the Ba, 1.51 Å from the Ba and 2.12 Å from the O.", "energy_eV": {"HSE06": 19555.091}, "of_which_Kumagai_Oba_correction_eV": 0.311, "nearest_atoms": ["O 1.01 1.24 0.64", "Ba -2.74 0.95 -1.76", "Ba 1.48 -1.47 0.76", "O 0.62 2.23 1.64", "O -1.28 -0.56 -0.12", "Hf -1.05 0.99 1.24", "O -4.88 0.20 -2.28", "O 0.80 -3.64 1.32", "Hf -0.45 -1.53 -1.79", "O 2.79 -0.15 2.27", "O -3.90 3.00 -1.23", "Hf 2.02 3.47 0.53", "O -1.43 -0.53 -3.33", "O -1.49 2.44 -0.13", "O 1.23 -2.43 -1.58", "O -3.48 1.81 -4.07", "O 3.18 -0.09 -0.60", "O -0.07 0.05 2.81", "O -1.00 2.40 -3.06", "O 1.30 2.88 -1.38", "O 3.13 -2.89 2.37", "O 0.67 0.18 -2.17", "Hf 1.62 1.23 3.33", "O 3.07 2.38 2.24", "O 3.60 -2.97 -0.46", "Hf 2.40 1.26 -1.98"], "next_state_found": {"method": "HSE06", "higher_by_eV": {"HSE06": 0.04}, "net_spin_μB": 0, "structure": "One O lies between the sites, with 1 O at 1.45 Å, 2 Hf at 2.15 to 2.27 Å and 1 Ba at 2.58 Å. One Ba lies 0.37 Å from a 7-fold site of Hf, with 7 O at 2.34 to 3.33 Å. One Ba lies on a 7-fold site of Hf, with 7 O at 2.37 to 2.65 Å. One O lies between the sites, with 3 Hf at 1.99 to 2.56 Å, 4 O at 2.45 to 2.57 Å and 2 Ba at 2.46 to 2.65 Å. A 3-fold site of O is empty, 3.88 Å from the O, 1.73 Å from the Ba and 2.12 Å from the Ba. A 3-fold site of O is empty, 1.63 Å from the O, 2.25 Å from the Ba and 1.88 Å from the Ba. The two empty sites are 2.57 Å apart."}}, {"method": "HSE06", "charge": -3, "stable_for_fermi_levels_eV": null, "net_spin_μB": 1, "structure": "One O lies between the sites, with 2 Hf at 2.06 to 2.32 Å, 3 O at 2.11 to 2.66 Å and 1 Ba at 2.52 Å. One Ba lies 0.33 Å from a 7-fold site of Hf, with 7 O at 2.36 to 3.14 Å. One Ba lies on a 7-fold site of Hf, with 7 O at 2.38 to 2.65 Å and 1 Ba at 3.07 Å. One O lies between the sites, with 3 Hf at 1.98 to 2.60 Å, 3 O at 2.47 to 2.57 Å and 2 Ba at 2.47 to 2.65 Å. A 3-fold site of O is empty, 3.51 Å from the O, 1.74 Å from the Ba and 2.15 Å from the Ba. A 3-fold site of O is empty, 1.33 Å from the O, 2.19 Å from the Ba and 1.90 Å from the Ba. The two empty sites are 2.57 Å apart. Its largest moments, in μB, are 0.60 on O and 0.38 on O.", "energy_eV": {"HSE06": 19557.452}, "of_which_Kumagai_Oba_correction_eV": 0.81}, {"method": "HSE06", "charge": -4, "stable_for_fermi_levels_eV": [2.09, 5.69], "net_spin_μB": 0, "structure": "One O lies between the sites, with 3 Hf at 1.98 to 2.59 Å, 3 O at 2.48 to 2.57 Å and 2 Ba at 2.49 to 2.71 Å. One Ba lies on a 7-fold site of Hf, with 7 O at 2.38 to 2.73 Å and 1 Ba at 3.05 Å. One Ba lies on a 7-fold site of Hf, with 7 O at 2.38 to 2.73 Å and 1 Ba at 3.05 Å. One O lies between the sites, with 3 Hf at 1.98 to 2.59 Å, 2 O at 2.48 to 2.49 Å and 2 Ba at 2.49 to 2.71 Å. A 3-fold site of O is empty, 3.28 Å from the O, 1.79 Å from the Ba and 2.18 Å from the Ba. A 3-fold site of O is empty, 1.20 Å from the O, 2.18 Å from the Ba and 1.79 Å from the Ba. The two empty sites are 2.57 Å apart.", "energy_eV": {"HSE06": 19559.261}, "of_which_Kumagai_Oba_correction_eV": 1.416, "nearest_atoms": ["O -1.37 -0.47 1.53", "Ba -1.03 -0.02 -1.12", "Ba 1.03 0.02 1.12", "O 1.37 0.47 -1.53", "Hf 1.81 2.40 -1.61", "Hf -1.81 -2.40 1.61", "O 2.04 -1.43 2.71", "O -2.04 1.43 -2.71", "O 0.07 2.10 1.75", "O -0.06 -2.10 -1.75", "O -3.43 -1.30 2.64", "O 3.43 1.30 -2.64", "O 3.03 1.50 0.01", "O -3.03 -1.50 -0.01", "Hf 3.75 -0.17 -1.10", "Hf -3.76 0.17 1.10", "O -2.51 1.59 0.16", "O 2.51 -1.59 -0.17", "O -1.04 -1.94 3.62", "O 1.04 1.94 -3.62", "O 2.44 1.33 2.83", "O -2.44 -1.33 -2.83", "Hf -2.06 -0.22 4.02", "Hf 2.06 0.22 -4.02", "O -2.79 1.32 2.77", "O 2.78 -1.32 -2.77"], "next_state_found": {"method": "HSE06", "higher_by_eV": {"HSE06": 0.12}, "net_spin_μB": 0, "structure": "One O lies between the sites, with 3 Hf at 1.97 to 2.67 Å, 2 Ba at 2.47 to 2.67 Å and 2 O at 2.48 Å. One O lies between the sites, with 3 Hf at 1.97 to 2.67 Å, 2 Ba at 2.47 to 2.67 Å and 2 O at 2.48 Å. One Ba lies on a 7-fold site of Hf, with 7 O at 2.38 to 2.74 Å and 1 Ba at 3.05 Å. One Ba lies on a 7-fold site of Hf, with 7 O at 2.38 to 2.74 Å and 1 Ba at 3.05 Å. A 3-fold site of O is empty, 3.25 Å from the O, 1.16 Å from the O and 2.18 Å from the Ba. A 3-fold site of O is empty, 1.16 Å from the O, 3.25 Å from the O and 1.79 Å from the Ba. The two empty sites are 2.57 Å apart."}}], "search": {"charges_tried": [-6, -5, -4, -3, -2, -1, 0, 1], "r2SCAN_relaxations_in_the_small_cell": 386, "r2SCAN_relaxations_in_the_main_cell": 52, "HSE06_relaxations": 49}, "host_crystal": {"lattice": "relaxed in r²SCAN", "primitive_cell_Å": ["5.1140 0.0000 -0.0063", "0.0000 5.1815 0.0000", "-0.8642 0.0000 5.2243"], "atoms_Å": ["Hf 0.8923 0.2168 1.5230", "Hf 3.3574 4.9648 3.6950", "Hf 3.7896 2.8075 1.0828", "Hf 0.4602 2.3740 4.1351", "O -0.1845 3.8465 2.7241", "O 4.4343 1.3350 2.4938", "O 4.0022 1.2557 5.1060", "O 0.2476 3.9258 0.1120", "O 1.6318 0.8613 3.4243", "O 2.6180 4.3202 1.7937", "O 2.1859 3.4521 4.4058", "O 2.0639 1.7294 0.8121"], "static_permittivity_in_r2SCAN_xx_yy_zz": [19.8, 18.3, 15.0], "supercells": {"small": {"atoms": 96, "nearest_image_Å": 10.6}, "main": {"atoms": 144, "nearest_image_Å": 12.4, "matrix": [[-1, 2, -1], [1, 2, 1], [2, -1, -1]], "k_point": [0.23, -0.23, -0.208]}, "large": {"atoms": 288, "nearest_image_Å": 15.9}}}, "notes_on_the_results": {"notes_with_values_in_HSE06_unless_they_name_another_method": ["Ba_Hf–Ba_Hf(+1) wasn't searched in full, and its shape wasn't carried to further charges.", "Ba_Hf–Ba_Hf(-2) has rearranged so that its parts' sites are 6.15 Å apart, against 3.31 Å for the nearest such sites, so its binding and levels aren't those of a plain pair on nearest sites. One on neighbouring sites was 0.04 eV higher.", "The search of Ba_Hf–Ba_Hf(+1) was cut short, or few of its relaxations ended as this defect, so a lower state may be missing.", "Ba_Hf(+1) has more of the host's atoms off their sites than at -2, so its further carriers may be held by the rearranged host as much as by the defect.", "Ba_Hf(+1) wasn't searched in full, and its shape wasn't carried to further charges or to pairs, so a pair's binding against it may be too weak.", "Ba_Hf(0) has more of the host's atoms off their sites than at -2, so its further carriers may be held by the rearranged host as much as by the defect.", "Ba_Hf(+2) has a state in which atoms of the host have joined or left their sites to take the further holes, which isn't counted. It would lie under the less positive charges for a Fermi level below 0.75 eV.", "In HSE06 the host traps a hole by itself, 0.10 eV from the band's edge, so a further one that a defect holds no more than 0.05 eV deeper isn't counted."]}, "run_times": ["search of many r²SCAN relaxations, four at a time, in the small cell, 10 runs (96 atoms): 1,446 to 4,042 s each on 16 vCPUs (AMD EPYC).", "r²SCAN relaxation, in the main cell, 53 runs: 79 to 851 s each on 8 vCPUs (AMD EPYC, Intel Xeon).", "HSE06 band edges, in the primitive cell (12 atoms): 17 s on 32 vCPUs (AMD EPYC).", "r²SCAN band edges, in the primitive cell, 2 runs (12 atoms): 8 to 42 s each on 32 vCPUs (AMD EPYC).", "HSE06 relaxation, in the main cell, 50 runs: 7 to 34 s each on one H100.", "r²SCAN relaxation, in the large cell: 94 s on 32 vCPUs (AMD EPYC).", "r²SCAN relaxation, in the large cell, 3 runs: 7 to 11 s each on one H100.", "PBE0 relaxation, in the main cell, 4 runs: 6 to 7 s each on one H100.", "PBE0 band edges, in the primitive cell (12 atoms): 15 s on 32 vCPUs (AMD EPYC)."]}